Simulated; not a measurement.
{"formula": "YAgO2", "space_group": "P6_3/mmc", "property": "Seebeck coefficient against doping and temperature", "of": {"carriers": "holes"}, "method": {"name": "Boltzmann equation at a constant relaxation time, on HSE06's bands with spin–orbit coupling, as our own script fitted them to its levels and r²SCAN's", "program": "The DFT code and BoltzTraP2 26.3.1", "known_error": "In our only tests with gaps over 1 eV in r²SCAN, on three oxides and TiCoSb, whose gaps reach 2.2 eV, it fell short of all 14 measured coefficients, typically by a third. Our checks add no k-points between the lines that a note describes, so a value can occasionally be off by several times what they show, above all where many bands cross near an edge, as in a supercell."}, "notes": ["Each mass is that of one parabolic band with as many holes and the same conductivity or Seebeck coefficient.", "The values without an axis are for grains of all orientations side by side.", "While one sign of carrier conducts, the coefficient depends on how the relaxation time changes with energy, and not on its length. The second set of values has scattering in proportion to the density of states, which in doped crystals missed measurements by more, nearly always falling short, and sometimes had the wrong sign.", "Doping only moves the Fermi level in the static crystal's bands, which is crude at 10²¹ per cm³. Phonon drag and polarons are left out, and whether the crystal can be so doped or so heated isn't calculated.", "The remaining notes are on the crystal's structure and ground state.", "r²SCAN puts Cu's and Ag's filled d levels too high, so such a compound's gap is typically 0.8 to 1.5 eV too narrow, and can close."], "caution": "Some of these results are doubtful; see the notes after them.", "values": {"net_doping_per_cm3": [1e+18, 1e+19, 1e+20, 1e+21], "seebeck_coefficient_microvolt_per_K": {"300 K": [800, 602, 403, 202], "600 K": [842, 644, 445, 245], "900 K": [864, 666, 467, 266]}, "seebeck_coefficient_with_scattering_by_density_of_states_microvolt_per_K": {"300 K": [825, 626, 428, 227], "600 K": [874, 675, 477, 276], "900 K": [901, 702, 504, 303]}, "seebeck_coefficient_by_axis_microvolt_per_K": {"a": {"300 K": [799, 600, 402, 201], "600 K": [842, 644, 445, 245], "900 K": [865, 666, 468, 268]}, "c": {"300 K": [null, null, null, null], "600 K": [null, null, null, 243], "900 K": [857, 659, 460, 258]}}, "conductivity_over_relaxation_time_1e18_per_ohm_m_s": {"300 K": [0.01, 0.1, 1.0, 11], "600 K": [0.011, 0.11, 1.1, 11], "900 K": [0.011, 0.11, 1.1, 11]}, "conductivity_over_relaxation_time_by_axis_1e18_per_ohm_m_s": {"a": {"300 K": [0.014, 0.14, 1.4, 14], "600 K": [0.014, 0.14, 1.4, 14], "900 K": [0.014, 0.14, 1.4, 14]}, "c": {"300 K": [null, null, null, null], "600 K": [null, null, null, 4.4], "900 K": [0.0043, 0.043, 0.43, 4.3]}}, "fermi_level_below_the_valence_band_top_eV": {"300 K": [-0.19, -0.13, -0.07, 0.0], "600 K": [-0.41, -0.29, -0.17, -0.04], "900 K": [-0.64, -0.46, -0.28, -0.09]}, "conductivity_mass_in_electron_masses": {"300 K": [2.7, 2.7, 2.7, 2.7], "600 K": [2.6, 2.6, 2.6, 2.6], "900 K": [2.6, 2.6, 2.6, 2.6]}, "seebeck_mass_in_electron_masses": {"300 K": [11, 11, 11, 9.8], "600 K": [7.5, 7.4, 7.4, 7.0], "900 K": [5.9, 5.9, 5.8, 5.6]}, "highest_power_factor_over_relaxation_time_1e10_W_per_m_K2_s": {"300 K": 43, "600 K": 64, "900 K": 76}, "doping_at_that_power_factor_per_cm3": {"300 K": 1e+21, "600 K": 1e+21, "900 K": 1e+21}, "seebeck_coefficient_at_that_power_factor_microvolt_per_K": {"300 K": 202, "600 K": 245, "900 K": 266}, "gap_of_these_bands_eV": 3.83}, "structure": {"cell": {"a": 3.504, "c": 12.408}, "sites": [["Ag", "2c", "1/3", "2/3", 0.25], ["Y", "2a", 0, 0, 0], ["O", "4f", "1/3", "2/3", 0.0841]], "relaxed_in": "r²SCAN", "starting_structure": "a calculated one from the Materials Project"}, "ground_state": {"method": "r²SCAN", "program": "dft", "energy_above_hull_meV_per_atom": 0, "magnetic_order": "none"}, "notes_on_the_results": {"notes": ["The bands are r²SCAN's, corrected by a fit to HSE06's own levels at 41 k-points. Near the edges the fit misses a point that is left out of it by about 3 meV, on average.", "The bands have a gap of 3.83 eV, against a gap of 2.86 eV in r²SCAN with spin–orbit coupling.", "The sums count the calculated bands' states within 1.2 eV of the band edges, with BoltzTraP2's limit on the Fermi function's argument (fd._FD_XMAX) set to 60. For the second set, our script finds the mean squared velocity at each energy in bins of 0.005 meV, on up to eight randomly shifted k-meshes.", "BoltzTraP2 interpolated the bands from 350 k-points that symmetry leaves distinct, and misses further points near the edges by about 1 meV. The crystal's lattice planes lie up to 12.4 Å apart, so each k-point near a band edge was put on a line of 12 across the zone, at right angles to those planes. As a check, the sums were repeated with lines of half as many, and with a Fourier series that is smoother from one line to the next, each time with other random shifts. That changes the given tables of Seebeck coefficients and conductivities by 5% or less, with a coefficient's size taken as at least 86 μV/K and at most 500. Any that it changes by over 5%, or doesn't give, is null, as is an axis's coefficient wherever its conductivity is. So is any mass or power factor that rests on one, or itself changes by over 10%, or whose best doping isn't settled.", "The highest power factor is sought among the dopings of 10¹⁷ to 10²¹ per cm³ that give the coefficient the carriers' own sign, and leave the Fermi level within 0.5 eV of the gap. At 300, 600 and 900 K it is still rising at one of those limits."]}, "run_times": {"this_property": ["r²SCAN+SOC single point with band energies, 2 runs (8 atoms, 98 k-points): 5 s (bands at 32 k-points) and 10 s (bands at 122 k-points) on 16 vCPUs (AMD EPYC).", "r²SCAN+SOC single point with band energies, 4 runs (8 atoms, 98 k-points): from 16 s (bands at 16 k-points) to 31 s (bands at 10 k-points) on 4 vCPUs (Intel Xeon), summing to 99 s.", "Gaussian-process model of a hybrid's correction to the bands, 3 runs: 1 s each on 4 vCPUs (Intel Xeon), summing to 3 s.", "HSE06+SOC single point with band energies, 2 runs (8 atoms, 50 k-points, light settings): 34 s (bands at 13 k-points) and 44 s (bands at 18 k-points) on 16 vCPUs (AMD EPYC).", "r²SCAN+SOC single point with band energies, 2 runs (8 atoms, 98 k-points, bands at 100 k-points): 13 to 14 s each on 16 vCPUs (Intel Xeon).", "BoltzTraP2, band interpolation and Boltzmann transport, 3 runs (8 atoms, 6 bands): from 22 s to 26 s (both of those: 350 irreducible k-points) on 4 vCPUs (AMD EPYC), summing to 70 s.", "Together these used 43 vCPU-minutes."]}}